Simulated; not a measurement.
{"formula": "NaAgPo", "space_group": "P4/nmm", "property": "electric field gradients and quadrupole couplings", "method": {"name": "r²SCAN+rVV10", "program": "dft", "known_error": "In our tests on 74 crystals, 83 quadrupole couplings of various elements lay typically 10% from the measured ones, and within 25% four times in five, though small ones can be far off."}, "notes": ["The gradients are for atoms at rest. Vzz is the tensor's principal value of largest size. A coupling is the size of eQVzz/h, for the isotope's tabulated quadrupole moment Q (Stone, IAEA, INDC(NDS)-0833, 2021).", "Spin–orbit coupling is left out, which can move the gradients at and beside Po. In our tests it moved some heavy elements' by next to nothing, and Bi's in Bi₂Se₃ by over half.", "We haven't compared a gradient at Po with measurement, so the known error doesn't cover it.", "The remaining notes are on the crystal's structure and ground state.", "Rough estimates, from structures that learned potentials relaxed, put some other structures of this formula higher, and DFT didn't calculate them.", "Nearly all the compounds of Po from which the hull is built are copies of like elements' compounds, so a missing competing phase is likelier than usual.", "Without spin–orbit coupling, the gap in r²SCAN+rVV10 of a compound of Pb, Bi or Po can be far wider than the real one, as it is in PbTe and Bi₂Te₃."], "structure": {"origin_choice": 2, "cell": {"a": 4.596, "c": 7.579}, "sites": [["Na", "2c", 0.25, 0.25, 0.3176], ["Ag", "2a", 0.75, 0.25, 0], ["Po", "2c", 0.25, 0.25, 0.7476]], "relaxed_in": "r²SCAN+rVV10", "starting_structure": "a guess, made by putting other elements into another crystal's structure, with its cell estimated from like compounds, by learned potentials and a fit to DFT's volumes"}, "values": {"sites": {"Na": {"Vzz_1e21_V_per_m2": 0.25, "asymmetry": 0.0, "Vzz_axis": "along c (towards a neighbouring Po)", "isotope": "23Na", "quadrupole_coupling_size_MHz": 0.631, "highest_NQR_line_MHz": 0.315}, "Ag": {"Vzz_1e21_V_per_m2": -1.57, "asymmetry": 0.0}, "Po": {"Vzz_1e21_V_per_m2": 23.5, "asymmetry": 0.0}}}, "ground_state": {"method": "r²SCAN+rVV10", "program": "dft", "energy_above_hull_meV_per_atom": 0, "magnetic_order": "none"}, "run_times": {"this_property": ["r²SCAN+rVV10 single point with electric field gradients (6 atoms, 2,592 k-points): 14 s on 16 vCPUs (Intel Xeon).", "r²SCAN+rVV10 single point with electric field gradients (6 atoms, 1,210 k-points): 28 s on 4 vCPUs (Intel Xeon).", "Together these used 5.6 vCPU-minutes."]}}